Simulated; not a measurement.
{"material": "Ag(111) on Y₂SiO₅(−111) (X2 oxyorthosilicate structure)", "family": "metal films on oxides and halides", "design": {"metal": "Ag(111)", "substrate": "Y2SiO5(-111)"}, "interface": "Ag(111) on Y₂SiO₅(−111) (X2 oxyorthosilicate structure)", "metal_structure": "fcc", "model": "A clean film on a clean face, at 0 K. It is strained to a common cell with at least six of its atoms to a layer, and never to a smaller one or a multiple of that, even where the two lattices match, so it usually meets the face at many different sites. The work of adhesion is the work to part them, or twice the metal's surface energy if that is less. The contact angle follows from it by the Young–Dupré equation.", "method": "r²SCAN+rVV10 with PAW at 450 eV, in the DFT code. The learned potential PET-MAD searched for the face's reconstruction and the film's placing, and DFT relaxed the lowest that it found, with the ceramic's lower half held and the film's outer layers rigid. There is no dipole correction. Each material's crystal and surface energy, and an insulator's band edges, were calculated once beforehand, and aren't among this design's timed runs.", "check_against_measurements": {"summary": "The work of adhesion was compared with published wetting, mostly read at second hand (Harding 1970, Ogino 1973, Li 1992, Gladkikh 2015, and others). Nearly all is of liquid drops, whose works were divided by 0.78, the median ratio of the liquids' measured tensions to the calculated surface energies. On 46 pairs, changes were 0.73 J/m² off, against 0.84 for predicting none, but changes of substrate alone were no better than predicting none, and Fe, Co and Ni on silica came out about 1 J/m² too low. So the least change is supported only for a change of metal. A single contact angle, fitted to all pairs, does better, at 0.60. Pairs that reacted in the laboratory were left out, though some are allowed here, such as Ti on MgO. The angle was not scored, and the height and the barrier are unchecked. Three pairs that were found later, on Y₂O₃ and BaTiO₃, were missed by 0.4 to 0.6 J/m², and leave those figures nearly as they are. Only 16 of the listed crystals were compared, so the rest are unchecked, as are films of Sb, Bi and compounds.", "properties": {"work of adhesion": {"bar": "missed, with an error in a change of 0.73 J/m² where at most 0.45 was allowed, and 73% of signs right where 80% were needed", "least_change_taken_as_resolved": "0.8 J/m²"}}, "failed": {"a work of adhesion's change between two substrates": "an error in a change of 0.68 J/m², against a bar of 0.45 and 0.60 for predicting no change"}}, "warnings": ["To fit the cell, the film is strained by over 7% in one direction, far more than a thick film would hold. The work to part is that strained film's, while the metal's surface energy, which sets the contact angle and caps the work of adhesion, is the unstrained one."], "work_of_adhesion_J_per_m2": 0.78, "work_to_part_J_per_m2": 0.78, "work_to_part_before_sides_relax_J_per_m2": 0.91, "work_to_part_by_PET_MAD_J_per_m2": 0.51, "given_back_as_sides_relax_J_per_m2": {"film": 0.05, "ceramic": 0.08}, "contact_angle_degrees": 112, "metal_surface_energy_J_per_m2": 1.24, "ceramic_surface_energy_mean_of_both_faces_J_per_m2": 1.4, "first_layer_above_highest_ceramic_atom_angstrom": 2.18, "first_layer_to_nearest_ceramic_atom": {"Ag–O": {"least_angstrom": 2.29, "mean_angstrom": 3.16, "film_atoms": 11, "film_atoms_near_the_least": 2, "near_means_within_angstrom": 0.35}, "Ag–Y": {"least_angstrom": 2.88, "mean_angstrom": 3.7, "film_atoms": 11, "film_atoms_near_the_least": 2, "near_means_within_angstrom": 0.35}, "Ag–Si": {"least_angstrom": 3.33, "mean_angstrom": 4.49, "film_atoms": 11, "film_atoms_near_the_least": 2, "near_means_within_angstrom": 0.35}}, "in_the_top_angstrom_of_a_cell_of_the_bare_face": "4 O and 2 Y", "area_angstrom2": 75.7, "film_principal_strains": [0.0457, -0.0846], "angle_as_laid_between_film_shortest_in_plane_bond_and_face_shortest_repeat_degrees": 16.8, "k_mesh": [3, 3, 1], "electron_barrier_with_HSE06_edges_eV": 3.26, "ceramic_HSE06_gap_on_its_mesh_eV": 6.59, "barrier_range_over_the_middle_atoms_eV": 0.65, "barrier_definition": "The bulk's HSE06 conduction edge, lined up on the electrostatic potential at the slab's middle atoms, less the slab's r²SCAN+rVV10 Fermi level. The range is the span of those atoms' line-ups. That span is between single sites of a thin, relaxed slab, and isn't the mean's error. In 173 test designs the innermost atoms alone moved the mean by at most about 0.25 eV.", "bulk_HSE06_and_r2SCAN_edges_seconds_on_16_CPUs": 223, "crystals": ["Y₂SiO₅ is indexed in C2/c, with a = 14.403 Å, b = 6.693 Å, c = 10.373 Å, β = 122.2°, as DFT relaxed it. It started from the Crystallography Open Database's entry 1542007, which PET-MAD relaxed first."], "structure_relaxed_by_PET_MAD": {"cell_angstrom": [[0.085, 7.94, 0.0], [-9.538, 0.0, 0.0], [0.0, 0.0, 31.082]], "elements": ["O", "O", "Y", "O", "O", "Y", "O", "Si", "O", "Y", "Y", "O", "O", "O", "Si", "O", "O", "Si", "O", "O", "O", "Y", "Y", "O", "Si", "O", "Y", "O", "O", "Y", "O", "O", "O", "O", "Y", "O", "O", "Y", "O", "Si", "O", "Y", "Y", "O", "O", "O", "Si", "O", "O", "Si", "O", "O", "O", "Y", "Y", "O", "Si", "O", "Y", "O", "O", "Y", "O", "O", "Ag", "Ag", "Ag", "Ag", "Ag", "Ag", "Ag", "Ag", "Ag", "Ag", "Ag", "Ag", "Ag", "Ag", "Ag", "Ag", "Ag", "Ag", "Ag", "Ag", "Ag", "Ag", "Ag", "Ag", "Ag", "Ag", "Ag", "Ag", "Ag", "Ag", "Ag", "Ag", "Ag", "Ag", "Ag", "Ag", "Ag", "Ag", "Ag", "Ag", "Ag", "Ag", "Ag", "Ag"], "positions_angstrom": [[-7.999, 5.93, 5.5], [-3.49, 0.671, 5.676], [-0.515, 5.414, 5.823], [-5.55, 6.91, 6.27], [-6.074, 1.439, 6.547], [-7.879, 0.114, 6.346], [-2.186, 4.026, 6.318], [-4.835, 0.364, 6.511], [-0.557, 7.296, 6.732], [-6.557, 5.156, 7.059], [-1.949, 1.122, 7.151], [-9.173, 1.95, 7.126], [-9.205, 4.611, 7.642], [-4.619, 4.204, 7.642], [-2.986, 4.218, 7.715], [-4.214, 0.438, 8.06], [-7.638, 6.921, 8.176], [-8.74, 3.122, 8.179], [-7.147, 3.366, 8.405], [-2.71, 2.829, 8.592], [-2.463, 5.534, 8.537], [-0.366, 6.321, 9.042], [-5.153, 2.339, 9.008], [-1.608, 0.215, 9.237], [-7.025, 7.272, 9.664], [-9.395, 2.911, 9.652], [-3.55, 7.168, 9.814], [-5.685, 6.387, 9.869], [-6.86, 0.904, 9.85], [-1.734, 2.018, 10.497], [-8.217, 6.623, 10.564], [-3.86, 1.212, 10.728], [-5.658, 3.328, 10.974], [-1.223, 5.762, 11.095], [-7.751, 2.48, 11.16], [-2.687, 3.59, 11.84], [-3.728, 6.077, 11.891], [-5.886, 5.294, 11.899], [-0.089, 1.557, 12.02], [-2.402, 5.148, 12.039], [-7.899, 4.271, 12.479], [-4.353, 2.176, 12.684], [-9.072, 6.092, 12.664], [-6.972, 6.927, 13.181], [-6.761, 1.694, 13.075], [-2.357, 1.127, 13.253], [-0.76, 1.356, 13.481], [-1.783, 5.46, 13.539], [-5.326, 4.107, 13.692], [-6.515, 0.314, 13.964], [-4.886, 0.307, 14.073], [-0.241, 7.812, 14.032], [-0.307, 2.544, 14.509], [-7.592, 3.347, 14.558], [-2.868, 7.248, 14.559], [-8.85, 5.149, 14.976], [-4.625, 4.127, 15.189], [-7.331, 0.581, 15.341], [-1.502, 4.296, 15.426], [-3.376, 3.089, 15.067], [-3.933, 5.548, 15.557], [-8.879, 7.082, 15.896], [-5.921, 3.682, 16.08], [-1.478, 6.574, 16.184], [-7.214, 9.339, 18.255], [-6.307, 14.459, 18.406], [-5.479, 11.512, 18.353], [-9.786, 10.132, 18.295], [-8.95, 7.265, 18.778], [-8.074, 12.317, 18.326], [-12.383, 10.825, 18.317], [-11.528, 7.937, 18.208], [-10.65, 13.015, 18.488], [-14.132, 8.654, 18.4], [-13.262, 13.712, 18.176], [-7.062, 10.965, 20.731], [-6.245, 8.082, 20.812], [-5.302, 13.109, 20.745], [-9.677, 11.663, 20.832], [-8.827, 8.878, 20.937], [-7.889, 13.791, 20.912], [-12.267, 12.408, 20.769], [-11.439, 9.475, 20.714], [-10.51, 14.579, 20.908], [-14.015, 10.248, 20.8], [-13.184, 7.313, 20.721], [-6.923, 12.553, 23.229], [-6.087, 9.666, 23.229], [-5.251, 6.779, 23.229], [-9.517, 13.275, 23.229], [-8.68, 10.388, 23.229], [-7.844, 7.5, 23.229], [-12.11, 13.997, 23.229], [-11.274, 11.11, 23.229], [-10.438, 8.222, 23.229], [-13.867, 11.832, 23.229], [-13.031, 8.944, 23.229], [-7.537, 9.185, 25.582], [-6.616, 14.238, 25.582], [-5.78, 11.35, 25.582], [-10.131, 9.907, 25.582], [-9.294, 7.019, 25.582], [-8.373, 12.072, 25.582], [-12.724, 10.628, 25.582], [-11.888, 7.741, 25.582], [-10.967, 12.794, 25.582], [-14.481, 8.463, 25.582], [-13.56, 13.516, 25.582]]}, "structure_relaxed_by_DFT": {"cell_angstrom": [[0.085, 7.94, 0.0], [-9.538, 0.0, 0.0], [0.0, 0.0, 31.082]], "elements": ["O", "O", "Y", "O", "O", "Y", "O", "Si", "O", "Y", "Y", "O", "O", "O", "Si", "O", "O", "Si", "O", "O", "O", "Y", "Y", "O", "Si", "O", "Y", "O", "O", "Y", "O", "O", "O", "O", "Y", "O", "O", "Y", "O", "Si", "O", "Y", "Y", "O", "O", "O", "Si", "O", "O", "Si", "O", "O", "O", "Y", "Y", "O", "Si", "O", "Y", "O", "O", "Y", "O", "O", "Ag", "Ag", "Ag", "Ag", "Ag", "Ag", "Ag", "Ag", "Ag", "Ag", "Ag", "Ag", "Ag", "Ag", "Ag", "Ag", "Ag", "Ag", "Ag", "Ag", "Ag", "Ag", "Ag", "Ag", "Ag", "Ag", "Ag", "Ag", "Ag", "Ag", "Ag", "Ag", "Ag", "Ag", "Ag", "Ag", "Ag", "Ag", "Ag", "Ag", "Ag", "Ag", "Ag", "Ag"], "positions_angstrom": [[-7.999, 5.93, 5.5], [-3.49, 0.671, 5.676], [-0.515, 5.414, 5.823], [-5.55, 6.91, 6.27], [-6.074, 1.439, 6.547], [-7.879, 0.114, 6.346], [-2.186, 4.026, 6.318], [-4.835, 0.364, 6.511], [-0.557, 7.296, 6.732], [-6.557, 5.156, 7.059], [-1.949, 1.122, 7.151], [-9.173, 1.95, 7.126], [-9.205, 4.611, 7.642], [-4.619, 4.204, 7.642], [-2.986, 4.218, 7.715], [-4.214, 0.438, 8.06], [-7.638, 6.921, 8.176], [-8.74, 3.122, 8.179], [-7.147, 3.366, 8.405], [-2.71, 2.829, 8.592], [-2.463, 5.534, 8.537], [-0.366, 6.321, 9.042], [-5.153, 2.339, 9.008], [-1.608, 0.215, 9.237], [-7.025, 7.272, 9.664], [-9.395, 2.911, 9.652], [-3.55, 7.168, 9.814], [-5.685, 6.387, 9.869], [-6.86, 0.904, 9.85], [-1.734, 2.018, 10.497], [-8.217, 6.623, 10.564], [-3.86, 1.212, 10.728], [-5.649, 3.335, 10.96], [-1.212, 5.756, 11.086], [-7.741, 2.486, 11.161], [-2.676, 3.591, 11.84], [-3.729, 6.066, 11.861], [-5.884, 5.292, 11.899], [-0.08, 1.554, 12.007], [-2.396, 5.154, 12.034], [-7.887, 4.267, 12.474], [-4.339, 2.18, 12.692], [-9.067, 6.084, 12.663], [-6.975, 6.921, 13.202], [-6.733, 1.69, 13.046], [-2.349, 1.121, 13.241], [-0.751, 1.349, 13.469], [-1.782, 5.48, 13.529], [-5.325, 4.108, 13.685], [-6.503, 0.321, 13.956], [-4.874, 0.296, 14.063], [-0.234, 7.809, 14.028], [-0.305, 2.541, 14.492], [-7.576, 3.321, 14.56], [-2.846, 7.262, 14.587], [-8.837, 5.129, 14.946], [-4.618, 4.135, 15.18], [-7.329, 0.638, 15.32], [-1.507, 4.294, 15.397], [-3.379, 3.082, 15.037], [-3.903, 5.545, 15.554], [-8.827, 7.063, 15.86], [-5.917, 3.706, 16.072], [-1.429, 6.55, 16.184], [-7.21, 9.328, 18.363], [-6.296, 14.458, 18.392], [-5.47, 11.496, 18.324], [-9.776, 10.124, 18.315], [-8.947, 7.232, 18.733], [-8.058, 12.311, 18.412], [-12.37, 10.804, 18.305], [-11.514, 7.927, 18.195], [-10.641, 12.992, 18.448], [-14.119, 8.639, 18.36], [-13.249, 13.696, 18.192], [-7.049, 10.97, 20.742], [-6.234, 8.081, 20.783], [-5.294, 13.109, 20.703], [-9.669, 11.669, 20.792], [-8.823, 8.88, 20.856], [-7.882, 13.8, 20.865], [-12.259, 12.404, 20.73], [-11.436, 9.471, 20.709], [-10.512, 14.578, 20.841], [-14.008, 10.246, 20.731], [-13.182, 7.313, 20.678], [-6.933, 12.55, 23.14], [-6.097, 9.662, 23.14], [-5.261, 6.775, 23.14], [-9.526, 13.271, 23.14], [-8.69, 10.384, 23.14], [-7.854, 7.497, 23.14], [-12.12, 13.993, 23.14], [-11.284, 11.106, 23.14], [-10.447, 8.218, 23.14], [-13.877, 11.828, 23.14], [-13.041, 8.94, 23.14], [-7.547, 9.181, 25.493], [-6.626, 14.234, 25.493], [-5.79, 11.346, 25.493], [-10.14, 9.903, 25.493], [-9.304, 7.015, 25.493], [-8.383, 12.068, 25.493], [-12.734, 10.625, 25.493], [-11.898, 7.737, 25.493], [-10.976, 12.79, 25.493], [-14.491, 8.459, 25.493], [-13.57, 13.512, 25.493]]}, "run_times": ["search of a film's placings with PET-MAD (108 atoms): 99 s on 16 vCPUs (AMD EPYC).", "r²SCAN+rVV10 relaxation of a slab, 5 runs (44 to 108 atoms): 93 to 327 s each on 16 vCPUs (AMD EPYC, Intel Xeon).", "r²SCAN+rVV10 levels of a slab (108 atoms): 87 s on 16 vCPUs (AMD EPYC)."]}